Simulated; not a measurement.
{"reaction": "[WO₂F₃(OH)]²⁻ + HF ⇌ [WO₂F₄]²⁻ + H₂O", "what": "Exchange of hydroxide, oxide or water for HF, to give W(VI) with 4 × fluoride, at a net charge of −2", "ligand": {"name": "fluoride", "as_a_neutral_molecule": "HF", "SMILES_without_its_movable_protons,_and_with_its_donors_numbered": "[F-:1]"}, "about": "An equilibrium in water at 25 °C and infinite dilution, of the sort that decides what wet etches, cleans and polishes dissolve and keep in solution. A complex here has one central atom, and is given in its lowest form found, with whatever number of bound waters that has. Ions and ligands are crossed to fill series, so many of these species would really precipitate, polymerise or react further, or form too slowly to be seen, and none of that is considered.", "series": ["Exchange of hydroxide, oxide or water for HF, to give M(VI) with 4 × fluoride, at a net charge of −2", "Exchange of hydroxide, oxide or water for L, with a charge of 0, to give W(VI) with 4 × L, at a net charge of −2", "Exchange of hydroxide, oxide or water for HF, to give W(VI) with n × fluoride, at a net charge of −2", "Exchange of hydroxide, oxide or water for HF, to give W(VI) with 4 × fluoride, at a net charge of q"], "method": {"solvent": "There are two models of the water, both inside a continuum. The fuller one gives each solute 12 explicit outer waters, beyond any that are bound to its centre. The other has no outer waters. The continuum has no hydrogen bonds, and hydrates small or highly charged ions too weakly, so without outer waters a reaction that neutralises charge is often too favourable by many powers of ten.", "structures": "The learned potential OrbMol-v2, with a cheap continuum and corrections from DFT, searched the number of bound waters, the donors, the protons' places, the shape and the conformation. The lowest forms were then relaxed in B3LYP-D4 by PySCF, in C-PCM water with SMD's radii, with def2-SVP on H to F, def2-TZVP on heavier atoms (less the main groups' f functions), and diffuse functions on N, chalcogens and halogens. They were ranked by their free energy in ωB97M-V, the main method, less 8 kJ/mol for each bound water, which is our estimate of its gain from outer waters. The lowest was given outer waters, as were any close second and any likely form with one or two more bound waters, which may last only among outer ones. The lowest of those was then taken, by that method and the potential's vibrations, or by DFT's own where those were in doubt. It's used in every method. The model with no outer waters uses the form from which that cluster was begun, which needn't be its own lowest. Except under its clusters, a species is described below as it is with no outer waters.", "outer_waters": "The learned potential searched about 250 arrangements of the outer waters on that form, and B3LYP-D4 relaxed the whole of the likeliest cluster in which the solute keeps its protons and ligands. Its vibrations are from one-sided differences of DFT's forces, less the potential's estimate of their anharmonic error. A solute X has the chemical potential of X(H₂O)₁₂, less that of (H₂O)₁₂ at a twelfth of the liquid's concentration. One minimum so stands for the liquid's many arrangements. Bound waters may come off as it relaxes, which leaves more than 12 outer ones, and those further ones are subtracted at water's own chemical potential. The solute's conformation isn't searched again among the waters, so it may keep an inner hydrogen bond that they would really open. A free ligand, or an ion with only water's ligands, usually has the mean of two or three independent searches. Any CCSD(T) value with outer waters is ωB97M-V's, plus what CCSD(T) changes in the reaction without them, in which each proton is for this counted as H₃O⁺ less H₂O. There is none if a species has another form among the waters.", "free_energies": "All methods share the terms for nuclear motion: a rigid rotor with B3LYP-D4's unscaled harmonic vibrations, from differences of its forces, with Grimme's free-rotor entropy for modes under about 100 cm⁻¹. Small imaginary wavenumbers, which waters' nearly free turns often give, count as real. The terms include the spin's multiplicity and the symmetry number, which for a complex and its clusters is that of its donors on the nearest ideal polyhedron, halved if it's chiral and its ligand isn't. A linear complex has the whole molecule's, if that is larger. Other forms, conformers and orbital degeneracy aren't counted. Solutes are at 1 mol/L, and water is the pure liquid.", "stand_ins": "So it searched again, with a closed-shell element standing in for the centre, for the forms and outer waters of [WO₂F₃(OH)]²⁻, and for the forms and outer waters of [WO₂F₄]²⁻. DFT relaxed both results with the real element, and the second was taken if it was clearly lower or a new form.", "energies": "Final energies are single points by PySCF, in the def2-TZVPD basis with density fitting, in SMD's continuum of water at 25 °C, with SMD18's radii for Br and I and at least 2 Å for each metal. Elements past Kr have def2's scalar-relativistic core potentials, and there is no other relativity, no spin–orbit coupling and no counterpoise correction. The second continuum is C-PCM, with 1.2 times the van der Waals radii (1.32 Å for H, and at least 2.4 Å for metals) and no surface tensions. The values in a vacuum are on the same structures. There most ions with two or more negative charges don't bind their last electrons, which only the basis holds in. CCSD(T) is a composite estimate of its basis limit in a vacuum, with ωB97M-V's solvation energy added: Hartree–Fock in quadruple zeta, MP2's correlation extrapolated from triple and quadruple zeta (both by PySCF), and Psi4's DLPNO-CCSD(T) less its local MP2 in triple zeta, with its normal cut-offs, but for a tight one on pairs and looser ones on triples. The bases are jun-cc-pV(n+d)Z for H, B to F and Al to Cl, cc-pwCVnZ for the d block, and aug-cc-pwCVnZ less its highest diffuse shell for the heavier p block, with core potentials from Cu on. The d block's outer cores and the heavier p block's d shells are correlated, and other cores are frozen. On 14 small reactions of ours, the local approximation was 0.014 eV (0.6% of their mean size) from canonical CCSD(T) on average, and at most 0.04 eV (3%), and bound every complex a little too weakly. The local approximation can err more for a metal's oxo ions than for other species. On seven such reactions it was within 0.04 eV of canonical CCSD(T) for four, and off by 1.0, 2.2 and 2.3 powers of ten for the rest, the last being for HMnO₄'s pKa with no outer waters, which it puts at −2.0 against the canonical −4.3 (about 50% off).", "water": "With outer waters, a water molecule's chemical potential is the step from (H₂O)₁₂ to (H₂O)₁₃, by the means of about 16 searches of each. Without them, it's that of one molecule in the continuum, at 55.34 mol/L.", "properties": "Charges, spins and Wiberg's bond orders are of ωB97M-V's orbitals in SMD, in intrinsic atomic orbitals that are built on the free atoms' Hartree–Fock orbitals. The frontier levels are that calculation's too, where the lowest empty one is often a diffuse state, and the dipole is about the centre of mass.", "tests": "Of 464 species that were searched again with twice the starts, 13 came out over 14 kJ/mol lower with outer waters, which is 2.5 powers of ten in a constant, and 13 as much higher. The largest fall was 25 kJ/mol. Of 925 searches of outer waters on ions that had several, 1 ended over 25 kJ/mol above their middle one, or the lower of two. Such a stray is left out, but wouldn't be noticed in a complex with a ligand, which nearly always has only one. In 189 reactions with no outer waters, ωB97M-V/def2-QZVPPD was 2.9 kJ/mol from the main method on average (4.2% of their free energies' mean size). In 189 reactions with no outer waters, ωB97M-V by Psi4 was 0.9 kJ/mol from the main method on average (1.3% of their free energies' mean size).", "runs": "The runs below include those on rival forms, whose warnings needn't apply to the forms that are used."}, "results": [{"model": "with 12 outer waters", "equation": "[WO₂F₃(OH)]²⁻ + HF ⇌ [WO₂F₄]²⁻ + H₂O", "known_error": "We found too few measured constants of this sort to check it. As a rough guide, this is the check of our binding constants. Against 553 binding constants that were measured, or follow from measured constants, ωB97M-V's values with 12 outer waters were 2.5 powers of ten off on average (50% of their mean size), with a mean error of +1.8.", "scatter": "Independent searches of one solute's outer waters scatter by about 6 kJ/mol, which here is a standard deviation of about 1.5 in the value.", "log₁₀ K of exchange": {"ωB97M-V": 5.7, "PBE0-D3(BJ)": 3.6, "r²SCAN-D4": 3.9, "CCSD(T)": 5.3}, "agreement": "The 4 methods agree in sign, and span 2.1, or 37% of ωB97M-V's value. They share the structures and the model of the water, whose errors aren't in that spread."}, {"model": "with no outer waters", "equation": "[WO₂F₃(OH)]²⁻ + HF ⇌ [WO₂F₄]²⁻ + H₂O", "known_error": "We found too few measured constants of this sort to check it. As a rough guide, this is the check of our binding constants. Against 553 binding constants that were measured, or follow from measured constants, ωB97M-V's values with no outer waters were 9.3 powers of ten off on average (185% of their mean size), with a mean error of +9.3.", "log₁₀ K of exchange": {"ωB97M-V": 8.1, "PBE0-D3(BJ)": 7.8, "r²SCAN-D4": 8.5, "LC-ωPBE-D3(BJ)": 8.4, "CCSD(T)": 7.7}, "agreement": "The 5 methods agree in sign, and span 0.8, or 10% of ωB97M-V's value. They share the structures and the model of the water, whose errors aren't in that spread.", "in_another_continuum": {"ωB97M-V in C-PCM": 8.4}}], "free_energy's_parts_kJ_per_mol": {"ωB97M-V energy in a vacuum": -70.1, "ωB97M-V SMD solvation": 11.9, "B3LYP-D4 nuclear motion, with spin and symmetry": 12.1, "total with no outer waters": -46.1, "ωB97M-V change to the model with outer waters": 13.4, "total with 12 outer waters": -32.8}, "species": [{"species": "[WO₂F₃(OH)]²⁻", "spin": "singlet", "coordination_number": 6, "shape": "distorted octahedral", "opposite_each_other": ["F and O", "F and O", "F and OH"], "bonds_to_the_centre": [{"donor": "F", "B3LYP-D4_lengths_Å": [1.974, 2.056, 2.06], "ωB97M-V_bond_orders": [0.52, 0.4, 0.4]}, {"donor": "O", "B3LYP-D4_lengths_Å": [1.755, 1.761], "ωB97M-V_bond_orders": [1.58, 1.54]}, {"donor": "OH", "B3LYP-D4_lengths_Å": [1.965], "ωB97M-V_bond_orders": [0.71]}], "ωB97M-V_charges_e": {"W": 2.15, "F, on average": -0.68, "OH": -0.49, "O, on average": -0.82}, "most_positive_proton": {"on": "O", "ωB97M-V_charge_e": 0.395, "B3LYP-D4_bond_length_Å": 0.969}, "ωB97M-V_levels_eV": {"highest filled": -10.032, "lowest empty": 1.08}, "ωB97M-V_dipole_D": 2.39, "ωB97M-V_SMD_solvation_energy_kJ_per_mol": -878.4, "CCSD_T1_diagnostic": 0.0214, "B3LYP-D4_zero_point_energy_kJ_per_mol": 63.9, "symmetry_number": 1, "searched": {"relaxations by the learned potential": 704, "constitutions ranked by DFT": 14, "forms that DFT began to relax": 15}, "its_clusters_with_outer_waters": [{"hydrogen_bonds_given_to_the_outer_waters": 1, "hydrogen_bonds_taken_from_them": 7, "ωB97M-V_charge_on_them_e": -0.34, "B3LYP-D4_bonds_to_the_centre_Å": {"F": [1.992, 2.018, 2.066], "O": [1.767, 1.768], "OH": [1.916]}, "ωB97M-V_chemical_potential_less_that_with_no_outer_waters_kJ_per_mol": -2.8}]}, {"species": "HF", "spin": "singlet", "most_positive_proton": {"on": "F", "ωB97M-V_charge_e": 0.511, "B3LYP-D4_bond_length_Å": 0.936}, "ωB97M-V_most_negative_donor's_charge_e": -0.51, "ωB97M-V_levels_eV": {"highest filled": -14.327, "lowest empty": 2.126}, "ωB97M-V_dipole_D": 2.17, "ωB97M-V_SMD_solvation_energy_kJ_per_mol": -17.9, "CCSD_T1_diagnostic": 0.01, "B3LYP-D4_zero_point_energy_kJ_per_mol": 23.4, "symmetry_number": 1, "searched": {"relaxations by the learned potential": 88, "constitutions ranked by DFT": 1, "forms that DFT began to relax": 1}, "its_clusters_with_outer_waters": [{"hydrogen_bonds_given_to_the_outer_waters": 1, "hydrogen_bonds_taken_from_them": 2, "ωB97M-V_charge_on_them_e": 0.17, "ωB97M-V_chemical_potential_less_that_with_no_outer_waters_kJ_per_mol": -12.1}, {"hydrogen_bonds_given_to_the_outer_waters": 1, "hydrogen_bonds_taken_from_them": 1, "ωB97M-V_charge_on_them_e": 0.16, "ωB97M-V_chemical_potential_less_that_with_no_outer_waters_kJ_per_mol": -9.1}, {"hydrogen_bonds_given_to_the_outer_waters": 1, "hydrogen_bonds_taken_from_them": 2, "ωB97M-V_charge_on_them_e": 0.17, "ωB97M-V_chemical_potential_less_that_with_no_outer_waters_kJ_per_mol": -8.6}]}, {"species": "[WO₂F₄]²⁻", "spin": "singlet", "coordination_number": 6, "shape": "octahedral", "opposite_each_other": ["F and F", "F and O", "F and O"], "bonds_to_the_centre": [{"donor": "F", "B3LYP-D4_lengths_Å": [1.947, 1.948, 2.044, 2.044], "ωB97M-V_bond_orders": [0.57, 0.57, 0.41, 0.41]}, {"donor": "O", "B3LYP-D4_lengths_Å": [1.754, 1.754], "ωB97M-V_bond_orders": [1.58, 1.58]}], "ωB97M-V_charges_e": {"W": 2.19, "F, on average": -0.65, "O, on average": -0.8}, "ωB97M-V_levels_eV": {"highest filled": -10.14, "lowest empty": 0.99}, "ωB97M-V_dipole_D": 1.19, "ωB97M-V_SMD_solvation_energy_kJ_per_mol": -853.6, "CCSD_T1_diagnostic": 0.0212, "B3LYP-D4_zero_point_energy_kJ_per_mol": 35.2, "symmetry_number": 2, "searched": {"relaxations by the learned potential": 704, "constitutions ranked by DFT": 14, "forms that DFT began to relax": 16}, "B3LYP-D4_harmonic_wavenumbers_cm⁻¹": "128 171 194 228 247 272 292 295 364 409 438 523 547 844 932", "B3LYP-D4_atoms_Å": "W 0.000 0.000 0.000; F -1.720 0.811 0.422; F 0.499 0.617 1.883; F 1.906 -0.370 -0.156; F 0.574 1.932 -0.343; O -0.415 -1.584 0.629; O -0.340 -0.204 -1.709", "its_clusters_with_outer_waters": [{"hydrogen_bonds_given_to_the_outer_waters": 0, "hydrogen_bonds_taken_from_them": 8, "ωB97M-V_charge_on_them_e": -0.39, "B3LYP-D4_bonds_to_the_centre_Å": {"F": [1.922, 1.948, 2.067, 2.074], "O": [1.743, 1.753]}, "ωB97M-V_chemical_potential_less_that_with_no_outer_waters_kJ_per_mol": -8.4}], "the_first_cluster's_B3LYP-D4_atoms_Å": "W 0.000 0.000 0.000; F -1.866 -0.177 -0.422; F -0.742 0.204 1.926; F 1.663 0.613 0.809; F -0.441 2.018 0.089; O 0.312 -1.698 0.302; O 0.534 0.187 -1.649; O -1.587 4.434 -2.471; H -2.120 4.020 -1.747; H -1.048 5.107 -2.029; O 2.330 2.004 3.078; H 2.289 1.518 2.231; H 3.262 2.242 3.199; O 0.280 3.708 2.131; H 0.080 3.174 1.334; H 1.050 3.250 2.531; O -3.558 -1.517 2.538; H -4.381 -2.020 2.620; H -2.902 -2.167 2.185; O -1.703 -3.297 1.538; H -1.207 -3.692 2.294; H -1.030 -2.759 1.074; O 0.839 -0.181 4.108; H 0.177 -0.048 3.396; H 1.462 0.561 3.966; O 0.077 2.374 -3.451; H -0.495 3.061 -3.042; H 0.193 1.680 -2.773; O 1.712 -2.420 2.719; H 1.295 -2.221 1.856; H 1.499 -1.627 3.267; O -0.097 -4.279 3.595; H 0.609 -3.624 3.354; H -0.413 -3.996 4.466; O -2.886 2.978 -0.577; H -2.049 2.553 -0.294; H -3.319 3.248 0.266; O -3.985 3.487 1.918; H -3.990 4.416 2.191; H -3.245 3.072 2.434; O -1.883 2.338 3.234; H -1.633 1.506 2.781; H -1.141 2.937 2.986"}], "run_times": ["a search by a learned potential (OrbMol-v2, with a cheap continuum), with single points by B3LYP-D4 in C-PCM water in PySCF, 4 runs (2 to 11 atoms): 18 to 93 s each on 8 vCPUs (AMD EPYC).", "relaxation of the likeliest forms by B3LYP-D4 in C-PCM water, in PySCF, 6 runs (2 to 8 atoms): 16 to 322 s each on 4 vCPUs (AMD EPYC, Intel Xeon).", "a search by a learned potential (OrbMol-v2, with a cheap continuum), with single points and forces by B3LYP-D4 in C-PCM water in PySCF, 2 runs (11 to 13 atoms): 96 to 147 s each on 8 vCPUs (AMD EPYC, Intel Xeon).", "a search by a learned potential (OrbMol-v2, with a cheap continuum and a closed-shell stand-in for the centre), with single points by B3LYP-D4 in C-PCM water in PySCF, 2 runs (10 to 11 atoms): 68 to 79 s each on 8 vCPUs (AMD EPYC, Intel Xeon).", "a search by a learned potential (OrbMol-v2, with a cheap continuum and a closed-shell stand-in for the centre), with single points and forces by B3LYP-D4 in C-PCM water in PySCF, 2 runs (10 to 11 atoms): 106 to 156 s each on 8 vCPUs (AMD EPYC, Intel Xeon).", "relaxation of the likeliest forms by B3LYP-D4 in C-PCM water, in PySCF, 3 runs (10 to 11 atoms): 73 to 137 s each on 8 vCPUs (AMD EPYC).", "vibrations by B3LYP-D4 in C-PCM water, in PySCF, 4 runs (2 to 8 atoms): 5 to 159 s each on 4 vCPUs (AMD EPYC).", "def2-TZVPD single points in PySCF, in four functionals in SMD water, and in ωB97M-V also in C-PCM and a vacuum, 4 runs (2 to 8 atoms): 9 to 175 s each on 4 vCPUs (AMD EPYC).", "a search for forms with more bound waters by a learned potential (OrbMol-v2, with a cheap continuum), with single points by B3LYP-D4 in C-PCM water in PySCF, 2 runs (10 to 11 atoms): 25 to 29 s each on 8 vCPUs (AMD EPYC, Intel Xeon).", "a search of outer waters by a learned potential (OrbMol-v2, with a cheap continuum), 5 runs (38 to 44 atoms): 374 to 823 s each on 32 vCPUs (AMD EPYC, Intel Xeon).", "relaxation with outer waters by B3LYP-D4 in C-PCM water, in PySCF, 7 runs (38 to 44 atoms): 313 to 2,238 s each on 16 vCPUs (AMD EPYC, Intel Xeon).", "a search of outer waters by a learned potential (OrbMol-v2, with a cheap continuum), with a closed-shell stand-in for the centre, 2 runs (43 to 44 atoms): 598 to 893 s each on 32 vCPUs (AMD EPYC, Intel Xeon).", "vibrations with outer waters by B3LYP-D4 in C-PCM water, in PySCF, 5 runs (38 to 44 atoms): 856 to 2,341 s each on 32 vCPUs (AMD EPYC).", "def2-TZVPD single points in PySCF, in three functionals in SMD water, 2 runs (43 to 44 atoms): 607 to 823 s each on 16 vCPUs (AMD EPYC).", "def2-TZVPD single points in PySCF, in three functionals in SMD water, 3 runs (38 atoms): 551 to 857 s each on 8 vCPUs (AMD EPYC, Intel Xeon)."]}